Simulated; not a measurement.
{"material": "P-42₁c Pd₄Se(001) on P6₄22 TaSi₂(10-11)", "family": "joints between two conductors", "design": {"substrate": "TaSi2", "film": "Pd4Se", "fit": 1}, "method": "One abrupt interface between two stoichiometric slabs in vacuum, at 0 K, with the film strained to the substrate. Indices are on the axes of each space group's standard setting. Each crystal was relaxed beforehand in r²SCAN+rVV10 in VASP. The learned potential PET-MAD ranked its faces and endings, and with D3 chose the arrangement, and but for magnetic metals and some other magnets set the film's thinning and inner displacements and each slab's far face, which DFT holds as they are. r²SCAN+rVV10 in our DFT code (PAW, 480 eV, dipole correction) relaxed up to 6 Å on each side of the interface, and the same atoms of each slab alone, for up to three pairs of endings. The values are those of the pair with the highest work of separation less the cost of its two cuts, which is the potential's less what the bare slabs gain in DFT.", "check_against_measurements": {"summary": "The works were compared with published values for 30 pairs. The 6 pairs of solid elements, whose values rest on estimated surface energies, were 0.27 J/m² off (root mean square), but the 24 of a metal on a carbide, nitride or boride, mostly measured as liquid drops and then raised by 28% (the median by which the solid metals' calculated surface energies exceed their liquids' measured surface tensions), were 1.3 J/m² too high on average, and their differences hardly beat predicting none (1.15 against 1.26 J/m²). The work functions of 41 faces, nearly all of elements, were 0.31 eV off, and 0.11 eV too low on average. Works between other compounds, and the distance, are unchecked. About a fifth of the library was added after this comparison: most of its magnets, ordered alloys and semimetals, every crystal of over 24 atoms, and those with Pr, Nd or a noble gas.", "properties": {"work of separation": {"bar": "missed, with an error in a change of 1.18 J/m², against a bar of 0.45 and 1.44 for predicting no change", "least_change_taken_as_resolved": "1.45 J/m²"}, "contact potential": {"bar": "missed, with an error in a change of 0.41 eV, against a bar of 0.30 and 0.82 for predicting no change", "least_change_taken_as_resolved": "0.45 eV"}}}, "warnings": ["Nothing tests how far the two crystals would react in time, or whether this interface could be grown. Other faces, endings or oxygen contents can give very different values."], "caution": "Some of these results are doubtful; see the notes after them.", "substrate": {"formula": "TaSi2", "space_group": "P6_422", "lattice_lengths_A": [4.767, 4.767, 6.553], "face": "(10-11)", "cells_in_the_ending": 1, "outer_planes_before_relaxing": "Si₂, Si at 0.7 Å, TaSi at 1.2 Å, Ta at 1.8 Å", "on_the_relaxed_bare_face": "each element's outermost atom lies at a depth of 0.0 Å for Si and 1.3 Å for Ta", "bare_work_function_eV": 5.03}, "film": {"formula": "Pd4Se", "space_group": "P-42_1c", "lattice_lengths_A": [5.255, 5.255, 5.677], "face": "(001)", "cells_in_the_ending": 1, "outer_planes_before_relaxing": "Pd₂, Pd₂ at 1.1 Å, Se at 2.0 Å, Pd₂ at 2.8 Å", "on_the_relaxed_bare_face": "each element's outermost atom lies at a depth of 0.0 Å for Pd and 1.7 Å for Se", "note": "The lattice lengths are the unstrained crystal's, and the bare levels the strained film's.", "bare_work_function_eV": 4.73}, "fit": "4 cells of Pd₄Se(001) on 3 of TaSi₂(10-11), with [100] along [1-10-1], in 110.8 Å² and 208 atoms; the film is strained by +4.2% and −3.8% in the plane and +0.3% along its normal", "values": {"work_of_separation_J_per_m2": 4.32, "shortest_distance_across_A": 2.25, "contact_potential_eV": -0.3}, "standard_errors": {"work_of_separation_J_per_m2": 0.09, "contact_potential_eV": 0.16, "shortest_distance_across_A": 0.01}, "definitions": {"work_of_separation_J_per_m2": "The energy to part the interface into two relaxed slabs, with the film still strained.", "shortest_distance_across_A": "The shortest distance between an atom of the substrate and one of the film.", "contact_potential_eV": "The film's work function less the substrate's, on the bare faces that join.", "standard_errors": "Rough allowances for tied endings, a field in a slab, charge in r²SCAN's bands or a semimetal's gap on the k-mesh. They aren't statistical, and leave out the method's own error."}, "search": ["the learned potential PET-MAD, with D3's dispersion, relaxed 126 placings of 9 pairs of endings, and has a work of separation of 4.59 J/m² for this one", "TaSi₂ ends, before relaxing and in one cell of its face, in Si₂, Si at 0.7 Å, TaSi at 1.2 Å, Ta at 1.8 Å", "Pd₄Se ends, before relaxing and in one cell of its face, in Pd₂, Pd₂ at 1.1 Å, Se at 2.0 Å, Pd₂ at 2.8 Å"], "other_endings": ["in the same DFT with TaSi₂ ending in Si, Si at 0.7 Å, TaSi at 1.2 Å, Ta at 1.8 Å (the cut goes through a plane of Si₂, and leaves it partly filled, with Si), which ranks 0.07 J/m² behind: contact potential +0.02 eV and work of separation 4.14 J/m², with a bare work function of 4.72 eV for TaSi₂ and Pd–Si nearest across (its joined cell's furthest atom, of Pd, moved 1.66 Å; less sure, for a rearranged joined cell)", "in the same DFT with TaSi₂ ending in Si, TaSi at 0.5 Å, Ta at 1.1 Å, TaSi at 1.7 Å, which ranks 0.20 J/m² behind: contact potential +0.10 eV and work of separation 4.15 J/m², with a bare work function of 4.64 eV for TaSi₂ and Pd–Si nearest across (its joined cell's furthest atom, of Pd, moved 1.77 Å; less sure, for a rearranged joined cell)", "another pair of endings ties with the first, in this ranking or in the potential's alone, so its values could have come first"], "bonding": "shortest distance across 2.25 Å (Pd–Si, the film's atom first); contacts within 1.17 times their covalent radii and 0.7 Å of both atoms' shortest: Pd–Si 31.6 per nm² at 2.25–2.78 Å, Pd–Ta 8.1 per nm² at 2.84–3.04 Å", "structure": {"cell_A": [[-7.151, -7.745, 0.0], [7.151, -7.745, 0.0], [0.0, 0.0, 40.96]], "symbols": "Si Si Ta Ta Ta Si Si Si Si Si Si Ta Ta Ta Si Si Si Si Si Si Ta Ta Ta Si Si Si Si Si Si Ta Ta Ta Si Si Si Si Si Si Ta Ta Ta Si Si Si Si Si Si Ta Ta Ta Si Si Si Si Si Si Ta Ta Ta Si Si Si Si Si Si Ta Ta Ta Si Si Si Si Si Si Ta Ta Ta Si Si Si Si Si Si Ta Ta Ta Si Si Si Si Si Si Ta Ta Ta Si Si Si Si Si Si Ta Ta Ta Si Si Si Si Se Pd Pd Pd Pd Se Pd Pd Pd Pd Se Pd Pd Pd Pd Se Pd Pd Pd Pd Se Pd Pd Pd Pd Se Pd Pd Pd Pd Se Pd Pd Pd Pd Se Pd Pd Pd Pd Se Pd Pd Pd Pd Se Pd Pd Pd Pd Se Pd Pd Pd Pd Se Pd Pd Pd Pd Se Pd Pd Pd Pd Se Pd Pd Pd Pd Se Pd Pd Pd Pd Se Pd Pd Pd Pd Se Pd Pd Pd Pd Se Pd Pd Pd Pd Se Pd Pd Pd Pd Se Pd Pd Pd Pd", "substrate_atoms": 108, "positions_from_the_learned_potential_A": [[-2.35, -3.64, 6.69], [3.49, -8.4, 7.21], [-1.15, -5.86, 7.33], [-0.0, -2.92, 7.8], [1.18, -7.68, 8.38], [1.25, -5.13, 8.21], [4.76, -9.95, 8.75], [-1.26, -4.4, 9.5], [-1.24, -6.97, 9.56], [-0.01, -1.41, 10.13], [1.25, -6.23, 10.63], [3.57, -11.38, 10.64], [4.77, -8.45, 11.24], [-1.19, -5.5, 11.84], [-1.14, -2.9, 11.84], [-0.0, -0.01, 12.32], [3.52, -9.95, 12.93], [1.13, -4.75, 12.99], [0.0, -6.95, 13.6], [-1.13, -4.05, 14.1], [-1.19, -1.45, 14.13], [-2.38, -6.26, 14.7], [3.57, -11.07, 15.26], [3.63, -8.44, 15.27], [-0.03, -5.59, 15.82], [5.9, -7.76, 16.39], [-1.26, -2.56, 16.42], [-2.37, -4.81, 17.05], [3.62, -9.58, 17.44], [-1.17, -7.05, 17.7], [0.0, -4.04, 18.07], [6.06, -8.89, 18.65], [1.21, -6.27, 18.76], [-2.46, -3.34, 19.01], [-1.19, -5.42, 19.93], [3.8, -8.84, 19.83], [2.42, -3.64, 6.69], [-6.05, -8.4, 7.21], [3.62, -5.86, 7.33], [-2.39, -10.67, 7.8], [5.95, -7.68, 8.38], [-1.13, -12.87, 8.21], [-4.78, -9.95, 8.75], [3.5, -4.4, 9.5], [3.52, -6.97, 9.56], [-2.39, -9.16, 10.13], [-1.14, -13.97, 10.63], [1.19, -3.63, 10.64], [-4.76, -8.45, 11.24], [3.58, -5.5, 11.84], [-3.53, -10.65, 11.84], [-2.38, -7.75, 12.32], [1.13, -2.2, 12.93], [-1.25, -12.5, 12.99], [4.77, -6.95, 13.6], [3.63, -4.05, 14.1], [-3.58, -9.2, 14.13], [2.38, -6.26, 14.72], [1.19, -3.31, 15.28], [-5.89, -8.44, 15.32], [4.75, -5.58, 15.82], [-3.61, -7.74, 16.43], [-3.65, -10.28, 16.45], [2.41, -4.81, 17.04], [1.27, -1.84, 17.58], [3.57, -7.05, 17.65], [-2.37, -11.8, 18.1], [-3.53, -8.89, 18.69], [-1.22, -14.04, 18.69], [2.41, -3.43, 19.08], [3.83, -5.21, 20.16], [1.02, -1.43, 20.15], [0.04, -11.39, 6.69], [-1.28, -8.4, 7.21], [1.24, -13.61, 7.33], [2.38, -10.67, 7.8], [-3.59, -7.68, 8.38], [-3.52, -5.13, 8.21], [-0.01, -9.95, 8.75], [1.12, -12.14, 9.5], [-6.01, -6.97, 9.56], [2.37, -9.16, 10.13], [-3.52, -6.23, 10.63], [-1.19, -11.38, 10.64], [0.0, -8.45, 11.24], [1.19, -13.24, 11.84], [1.24, -10.65, 11.84], [2.38, -7.75, 12.32], [-1.25, -9.95, 12.93], [-3.63, -4.75, 12.99], [-4.77, -6.95, 13.6], [1.25, -11.8, 14.1], [1.19, -9.2, 14.13], [-0.0, -14.0, 14.71], [-1.2, -11.06, 15.29], [-1.13, -8.44, 15.31], [-4.77, -5.59, 15.81], [1.14, -7.77, 16.43], [1.11, -10.29, 16.44], [0.01, -12.56, 17.07], [-1.11, -9.6, 17.55], [-5.93, -7.04, 17.66], [2.38, -11.8, 18.04], [1.28, -8.92, 18.72], [-3.46, -6.26, 18.91], [0.07, -11.17, 19.21], [1.58, -13.1, 20.04], [-1.33, -9.13, 19.97], [-2.33, -10.78, 34.27], [-1.85, -8.55, 33.22], [4.34, -5.27, 33.23], [-0.88, -11.28, 32.38], [-3.78, -10.28, 32.38], [1.24, -10.78, 31.41], [-2.81, -12.31, 30.5], [-1.86, -9.26, 30.5], [-4.52, -10.24, 29.47], [-0.15, -11.33, 29.46], [-2.34, -10.78, 28.6], [-1.85, -8.48, 27.69], [4.33, -5.35, 27.69], [-0.93, -11.32, 26.62], [-3.74, -10.25, 26.62], [1.23, -10.67, 25.73], [-2.8, -12.35, 24.97], [-1.91, -9.18, 24.84], [-4.54, -10.13, 23.9], [-0.24, -11.32, 23.82], [-2.39, -10.8, 22.96], [-2.2, -8.48, 22.03], [3.34, -5.07, 22.43], [-1.19, -12.26, 20.91], [-4.27, -10.18, 21.17], [1.24, -6.91, 34.27], [1.73, -4.68, 33.22], [0.76, -9.14, 33.23], [2.69, -7.41, 32.38], [-0.21, -6.41, 32.38], [4.81, -6.91, 31.41], [0.77, -8.43, 30.5], [1.71, -5.39, 30.5], [-0.94, -6.37, 29.47], [3.42, -7.45, 29.46], [1.24, -6.91, 28.6], [1.73, -4.6, 27.69], [0.76, -9.22, 27.69], [2.64, -7.44, 26.62], [-0.16, -6.38, 26.62], [4.84, -6.96, 25.66], [0.72, -8.46, 24.75], [1.73, -5.42, 24.85], [-1.03, -6.49, 23.64], [3.31, -7.63, 23.78], [1.24, -6.82, 22.88], [1.19, -4.7, 20.7], [0.42, -9.98, 21.36], [2.61, -7.1, 20.63], [-0.1, -7.27, 20.74], [-5.91, -6.91, 34.27], [1.73, -12.43, 33.22], [0.76, -1.4, 33.23], [-4.46, -7.41, 32.38], [-0.21, -14.16, 32.38], [-2.34, -6.91, 31.41], [-6.38, -8.43, 30.5], [1.71, -13.13, 30.5], [-0.94, -14.12, 29.47], [-3.73, -7.45, 29.46], [-5.91, -6.91, 28.6], [1.73, -12.35, 27.69], [0.76, -1.48, 27.69], [-4.51, -7.44, 26.62], [-0.16, -14.12, 26.62], [-2.34, -6.91, 25.73], [0.66, -0.81, 25.12], [1.71, -13.0, 25.01], [-1.4, -13.96, 23.14], [-3.88, -7.22, 23.75], [-6.27, -6.95, 23.36], [1.56, -12.63, 22.25], [0.46, -1.42, 22.42], [-4.45, -7.35, 20.84], [-0.06, -14.76, 20.6], [-2.33, -3.04, 34.27], [5.3, -8.55, 33.22], [-2.81, -5.27, 33.23], [-0.88, -3.54, 32.38], [3.37, -10.28, 32.38], [1.24, -3.04, 31.41], [-2.81, -4.56, 30.5], [5.29, -9.26, 30.5], [2.63, -10.24, 29.47], [-0.15, -3.58, 29.46], [-2.34, -3.04, 28.6], [5.3, -8.48, 27.69], [-2.82, -5.35, 27.69], [-0.93, -3.57, 26.62], [3.41, -10.25, 26.62], [1.23, -3.16, 25.75], [-2.8, -4.61, 24.85], [5.25, -9.31, 24.73], [2.47, -10.31, 23.54], [-0.15, -3.77, 23.68], [-2.41, -3.15, 22.93], [4.97, -8.51, 21.77], [-2.7, -5.43, 21.7], [-0.97, -3.11, 20.82], [2.96, -10.86, 20.69]], "relaxed_positions_A": [[-2.35, -3.64, 6.69], [3.49, -8.4, 7.21], [-1.15, -5.86, 7.33], [-0.0, -2.92, 7.8], [1.18, -7.68, 8.38], [1.25, -5.13, 8.21], [4.76, -9.95, 8.75], [-1.26, -4.4, 9.5], [-1.24, -6.97, 9.56], [-0.01, -1.41, 10.13], [1.25, -6.23, 10.63], [3.57, -11.38, 10.64], [4.77, -8.45, 11.24], [-1.19, -5.5, 11.84], [-1.14, -2.9, 11.84], [0.0, -0.01, 12.32], [3.52, -9.95, 12.93], [1.13, -4.75, 12.99], [0.0, -6.95, 13.6], [-1.13, -4.05, 14.1], [-1.19, -1.45, 14.13], [-2.39, -6.26, 14.71], [3.58, -11.07, 15.28], [3.64, -8.44, 15.31], [-0.02, -5.58, 15.85], [5.9, -7.73, 16.41], [-1.24, -2.56, 16.44], [-2.37, -4.8, 17.1], [3.64, -9.6, 17.5], [-1.18, -7.01, 17.75], [-0.0, -4.03, 18.13], [6.06, -8.88, 18.68], [1.19, -6.27, 18.85], [-2.44, -3.34, 19.12], [-1.19, -5.41, 20.03], [3.83, -8.8, 19.9], [2.42, -3.64, 6.69], [-6.05, -8.4, 7.21], [3.62, -5.86, 7.33], [-2.39, -10.67, 7.8], [5.95, -7.68, 8.38], [-1.13, -12.87, 8.21], [-4.78, -9.95, 8.75], [3.5, -4.4, 9.5], [3.52, -6.97, 9.56], [-2.39, -9.16, 10.13], [-1.14, -13.97, 10.63], [1.19, -3.63, 10.64], [-4.76, -8.45, 11.24], [3.58, -5.5, 11.84], [-3.53, -10.65, 11.84], [-2.38, -7.75, 12.32], [1.13, -2.2, 12.93], [-1.25, -12.5, 12.99], [4.77, -6.95, 13.6], [3.63, -4.05, 14.1], [-3.58, -9.2, 14.13], [2.38, -6.26, 14.72], [1.19, -3.32, 15.3], [-5.89, -8.44, 15.34], [4.75, -5.57, 15.85], [-3.64, -7.73, 16.45], [-3.64, -10.29, 16.46], [2.41, -4.8, 17.09], [1.28, -1.85, 17.6], [3.58, -7.04, 17.71], [-2.38, -11.78, 18.16], [-3.53, -8.87, 18.71], [-1.22, -14.01, 18.76], [2.43, -3.42, 19.16], [3.82, -5.19, 20.25], [1.04, -1.4, 20.18], [0.04, -11.39, 6.69], [-1.28, -8.4, 7.21], [1.24, -13.61, 7.33], [2.38, -10.67, 7.8], [-3.59, -7.68, 8.38], [-3.52, -5.13, 8.21], [-0.01, -9.95, 8.75], [1.12, -12.14, 9.5], [-6.01, -6.97, 9.56], [2.37, -9.16, 10.13], [-3.52, -6.23, 10.63], [-1.19, -11.38, 10.64], [0.0, -8.45, 11.24], [1.19, -13.24, 11.84], [1.24, -10.65, 11.84], [2.38, -7.75, 12.32], [-1.25, -9.95, 12.93], [-3.63, -4.75, 12.99], [-4.77, -6.95, 13.6], [1.25, -11.8, 14.1], [1.19, -9.2, 14.13], [-0.0, -14.0, 14.72], [-1.19, -11.06, 15.31], [-1.13, -8.44, 15.33], [-4.78, -5.58, 15.84], [1.14, -7.75, 16.47], [1.13, -10.29, 16.47], [0.01, -12.53, 17.13], [-1.09, -9.59, 17.62], [-5.95, -7.02, 17.7], [2.37, -11.79, 18.11], [1.3, -8.89, 18.78], [-3.45, -6.26, 18.98], [0.08, -11.11, 19.31], [1.55, -13.12, 20.09], [-1.39, -9.07, 20.08], [-2.37, -10.77, 34.35], [-1.89, -8.54, 33.31], [4.3, -5.25, 33.31], [-0.92, -11.26, 32.47], [-3.82, -10.27, 32.47], [1.2, -10.77, 31.5], [-2.85, -12.29, 30.58], [-1.9, -9.24, 30.58], [-4.56, -10.23, 29.55], [-0.19, -11.31, 29.55], [-2.38, -10.77, 28.68], [-1.89, -8.46, 27.78], [4.29, -5.33, 27.78], [-0.97, -11.3, 26.71], [-3.78, -10.23, 26.71], [1.19, -10.67, 25.82], [-2.82, -12.35, 25.04], [-1.93, -9.17, 24.95], [-4.59, -10.19, 23.97], [-0.26, -11.35, 23.9], [-2.41, -10.73, 23.09], [-2.19, -8.42, 22.15], [3.35, -5.0, 22.51], [-1.17, -12.29, 20.93], [-4.22, -10.14, 21.21], [1.2, -6.89, 34.35], [1.69, -4.66, 33.31], [0.72, -9.12, 33.31], [2.65, -7.39, 32.47], [-0.25, -6.39, 32.47], [4.77, -6.89, 31.5], [0.73, -8.42, 30.58], [1.67, -5.37, 30.58], [-0.98, -6.36, 29.55], [3.38, -7.44, 29.55], [1.2, -6.9, 28.68], [1.69, -4.59, 27.78], [0.72, -9.21, 27.78], [2.6, -7.43, 26.71], [-0.2, -6.36, 26.71], [4.8, -6.97, 25.76], [0.7, -8.44, 24.86], [1.68, -5.4, 24.88], [-1.08, -6.41, 23.74], [3.33, -7.59, 23.82], [1.17, -6.89, 22.98], [1.22, -4.71, 20.76], [0.37, -9.96, 21.46], [2.65, -7.1, 20.77], [-0.08, -7.27, 20.81], [-5.95, -6.89, 34.35], [1.69, -12.41, 33.31], [0.72, -1.38, 33.31], [-4.5, -7.39, 32.47], [-0.25, -14.14, 32.47], [-2.38, -6.89, 31.5], [-6.42, -8.42, 30.58], [1.67, -13.12, 30.58], [-0.98, -14.1, 29.55], [-3.77, -7.44, 29.55], [-5.95, -6.9, 28.68], [1.69, -12.33, 27.78], [0.72, -1.46, 27.78], [-4.55, -7.43, 26.71], [-0.2, -14.1, 26.71], [-2.37, -6.9, 25.83], [0.64, -0.79, 25.19], [1.67, -12.99, 25.08], [-1.41, -13.94, 23.17], [-3.91, -7.24, 23.87], [-6.29, -6.92, 23.44], [1.53, -12.61, 22.28], [0.53, -1.38, 22.46], [-4.47, -7.35, 20.91], [-0.08, -14.78, 20.64], [-2.37, -3.02, 34.35], [5.26, -8.54, 33.31], [-2.85, -5.25, 33.31], [-0.92, -3.52, 32.47], [3.33, -10.27, 32.47], [1.2, -3.02, 31.5], [-2.85, -4.54, 30.58], [5.25, -9.24, 30.58], [2.59, -10.23, 29.55], [-0.19, -3.56, 29.55], [-2.38, -3.02, 28.68], [5.26, -8.46, 27.78], [-2.86, -5.33, 27.78], [-0.97, -3.55, 26.71], [3.37, -10.23, 26.71], [1.19, -3.16, 25.85], [-2.83, -4.58, 24.94], [5.22, -9.29, 24.83], [2.44, -10.27, 23.63], [-0.19, -3.69, 23.76], [-2.45, -3.15, 23.01], [5.02, -8.54, 21.85], [-2.77, -5.37, 21.72], [-0.9, -3.08, 20.88], [2.94, -10.8, 20.75]], "largest_force_eV_per_A": 0.023}, "notes_on_the_results": {"warnings": ["The joined cell has rearranged, moving an atom of Pd in Pd₄Se by 1.4 Å, and another search could end elsewhere."]}, "run_times": ["structure search with the learned potential PET-MAD and D3 (208 atoms): 1,062 s on 16 vCPUs (AMD EPYC).", "r²SCAN+rVV10 relaxation of a slab in our DFT code, 7 runs (100 to 208 atoms): 75 to 1,825 s each on 16 vCPUs (AMD EPYC, Intel Xeon).", "r²SCAN+rVV10 single point of a slab in our DFT code, 3 runs (208 atoms): 337 to 609 s each on 60 vCPUs (AMD EPYC, Intel Xeon).", "r²SCAN+rVV10 single point of a slab in our DFT code, 4 runs (100 to 108 atoms): 108 to 135 s each on 16 vCPUs (AMD EPYC)."]}